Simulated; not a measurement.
{"formula": "Y2InNpO8", "space_group": "Cmmm", "property": "refractive index and optical absorption", "method": {"name": "r²SCAN by independent particles, moved to HSE06's gap, without excitons, local fields, phonons or spin–orbit coupling", "program": "dft", "known_error": "In our tests on 54 crystals with direct gaps over 1.2 eV, it missed the refractive index measured below the gap by 3% on average, while Abbe numbers were about a quarter too high, and absorption near the edge was often only half the measured."}, "notes": ["The onsets share the error of HSE06's gap. In our three tests on gaps that end in an empty f level, HSE06 without spin–orbit coupling lay 0 to 1.1 eV above the measured optical gap.", "Coordinates of k are in the reciprocal axes of the conventional cell.", "The remaining notes are on the crystal's structure and ground state.", "Where empty 5f levels set the gap, that in r²SCAN can be far narrower than a hybrid functional's, and we haven't tested it against measurement.", "With spin–orbit coupling a gap in r²SCAN is usually too narrow, so it needn't be nearer the real one than the gap without."], "caution": "Some of these results are doubtful; see the notes after them.", "values": {"refractive_index_at_long_wavelengths": 2.09, "electronic_permittivity": 4.38, "refractive_index_at_589_nm": 2.18, "refractive_index_at_589_nm_by_polarisation": {"along a": 2.19, "along b": 2.09, "along c": 2.25}, "birefringence_at_long_wavelengths": 0.149, "birefringence_at_589_nm": 0.163, "abbe_number": 16, "onset_of_direct_absorption_at_1_per_μm_eV": 2.93, "onset_above_band_gap_eV": 0.13, "onset_of_direct_absorption_at_10_per_μm_eV": 3.84, "direct_absorption_at_589_nm_per_μm": 0, "efficiency_of_an_ideal_solar_cell_0.5_μm_thick_by_direct_absorption_percent": 4.5}, "structure": {"cell": {"a": 6.875, "b": 7.202, "c": 6.939}, "sites": [["Y", "4k", 0, 0, 0.2411], ["In", "2b", 0.5, 0, 0], ["Np", "2c", 0.5, 0, 0.5], ["O", "4g", 0.2053, 0, 0], ["O", "4h", 0.2101, 0, 0.5], ["O", "8n", 0, 0.3162, 0.2778]], "relaxed_in": "r²SCAN", "starting_structure": "a calculated one from the Alexandria database"}, "ground_state": {"method": "r²SCAN", "program": "dft", "energy_above_hull_meV_per_atom": 93, "magnetic_order": "none"}, "notes_on_the_results": {"notes": ["Every transition is moved up by 1.63 eV, which makes the least direct gap 2.87 eV, as in HSE06. The band gap in HSE06 is 2.80 eV, and without phonons nothing is absorbed between the two.", "The transition across r²SCAN's least direct gap, at the zone-boundary point k = (0, 0, 0.5), is forbidden or nearly so: its Kane energy 2|p|²/m is under 0.01 eV. No transition at that point up to 3.0 eV higher has a mean Kane energy of 1 eV.", "Some polarisation reaches 1 per μm at 2.89 eV, and at 3.26 eV all of them do, a spread of 0.37 eV. By axis, it is first reached at 3.26 eV along a, 2.89 eV along b and 3.06 eV along c.", "Up to 10 eV, the mean ε₂, smoothed by 0.1 eV, has peaks of 4.5 at 4.4 eV, 3.5 at 5.9 eV, 6.1 at 7.4 eV and 5.5 at 8.6 eV.", "Sunlight (AM1.5G) offers 3.1 mA/cm² above the band gap of 2.80 eV, of which a film 500 nm thick on a mirror, with no reflection at its front, absorbs 2.0 by direct transitions. With only the radiative loss of a perfect absorber with that gap, a film's efficiency would be 4.5%. That is as uncertain as the absorption near the edge.", "The shift exceeds the gap that it corrects, so the strength of the absorption near the edge is uncertain. With an empty 5f shell, the real absorption can begin far under HSE06's gap. UO₃'s begins about 1 eV under it (Wei et al., Chem. Sci. 16, 6744, 2025), and uranyl salts absorb from 2.5 eV (Skrodzki et al., Sci. Rep. 8, 11629, 2018), though our HSE06 gives UO₂F₂ a gap of 5.0 eV. If p, d or f levels of Np form a band edge, spin–orbit coupling mixes them, which can brighten a weak or forbidden transition, though not one that parity forbids, and can shrink the spread between polarisations. r²SCAN misplaces the f levels of Np, so the transitions from or to them are unreliable.", "Spin–orbit coupling, which is left out, narrows the least direct gap by 0.36 eV, and may move the onsets by as much. The Abbe number would be lower, with the edge so near to blue light. A solar cell's efficiency could be far from this one."]}, "run_times": {"this_property": ["HSE06 single point with band energies (12 atoms, 108 k-points, bands at 3 k-points): 2.2 min on 16 vCPUs (Intel Xeon).", "r²SCAN single point with independent-particle optics, 2 runs (12 atoms, 96 k-points): 11 s (1 k-point for the optics, 39 empty bands) and 1.9 min (59 empty bands, k·p interpolation between the k-points) on 4 vCPUs (AMD EPYC).", "Together these used 44 vCPU-minutes."]}}